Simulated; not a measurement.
{"material": "amorphous As₁₅Ge₁₄Se₆₆Te₅", "family": "infrared chalcogenide glasses", "design": {"base": "Se", "second": "Te", "second_percent": 5, "third": "As", "third_percent": 15, "fourth": "Ge", "fourth_percent": 14}, "nominal_atomic_percent": {"As": 15.0, "Ge": 14.0, "Se": 66.0, "Te": 5.0}, "method": "A learned potential (a NEP) cooled 6 melts of about 100 atoms (starting temperature 1200 K) at 0.7 K/ps, under 0.3 GPa, and another, PET-MAD, annealed them. r²SCAN+rVV10 then relaxed each glass's atoms and volume at 0 K. The melts were cooled under a load, which was chosen to bring six trial glasses near their measured densities. So fast a quench leaves more disorder than a real glass has, and the composition may really crystallise or unmix. VASP then calculated the cells in r²SCAN+rVV10 at one k-point, without spin. A cell counts as relaxed if no force is over 0.15 eV/Å. A learned potential proposes how the ions follow a strain or a field, and directions in which it slides are pinned. That can leave one cell's modulus a fifth too high. The moduli are Voigt's averages, an upper bound. Neighbours are counted within 0.4 Å of the sum of their covalent radii but not across four-membered rings, and their means are over the atoms. The mean bond length averages each kind of bond's median. The formation energy is from the elements' crystals and molecules, whose runs had their own cutoff and k-meshes, with no correction. The electrons' responses are plain r²SCAN's. The spectrum is of independent electrons on a finer mesh, with the empty bands raised by HSE06's shift. Tauc's line is fitted where α is 100,000 to 400,000 per cm. The index is at 1550 nm, from that spectrum alone. The index leaves out the defects' absorption, below the Tauc gap or under 0.25 eV in r²SCAN. A nearly gapless cell's index can be a fifth from the others'.", "check_against_measurements": {"summary": "Against measurements on chalcogenide films and glasses, this method's mean error, and its root-mean-square error in a change, were: density 3% low and 4% (32 cases, and 1 with no value); Young's modulus 14% low and 20% (32 cases); index 7% high and 11% (18 cases); dielectric constant κ 4% high and 24% (8 cases, and 2 with no value); Tauc gap 22% low and 29% (27 cases). Over amorphous materials of all sorts, they were 1% high and 2% for 50 bond lengths, and 1% high and 13% for 53 coordination numbers. Between like materials the Tauc gap did no better than predicting no change. There were too few cases to judge dielectric constant κ. No formation energy or thermal conductivity was compared.", "properties": {"density": {"bar": "met", "least_change_taken_as_resolved": "10%"}, "Young's modulus": {"bar": "missed, with an error in a change of 20%, against a bar of 13% and 44% for predicting no change", "least_change_taken_as_resolved": "22%"}, "refractive index": {"bar": "missed, with an error in a change of 11%, against a bar of 3.5% and 22% for predicting no change", "least_change_taken_as_resolved": "13%"}, "mean bond length": {"bar": "missed, with an error in a change of 2.7% among films, against a bar of 2% and 22% for predicting no change", "least_change_taken_as_resolved": "4%"}, "mean coordination number": {"bar": "missed, with an error in a change of 13% (15% among films), against a bar of 10% and 69% for predicting no change", "least_change_taken_as_resolved": "17%"}}, "failed": {"Tauc gap, between like materials": "an error in a change of 29%, against a bar of 9% and 24% for predicting no change"}}, "remarks": ["Tauc's line is fitted to the cells' mean r²SCAN spectrum of independent electrons, raised by that much, where α is 100,000 to 400,000 cm⁻¹."], "density_g_per_cm3": {"mean": 4.333, "standard_error": 0.036, "cells": 6}, "youngs_modulus_gpa": {"mean": 13.836, "standard_error": 0.562, "cells": 5}, "refractive_index": {"mean": 2.636, "standard_error": 0.015, "cells": 4}, "static_dielectric_constant": {"mean": 8.912, "standard_error": 0.397, "cells": 3}, "tauc_gap_ev": {"mean": 1.648, "standard_error": 0.027, "cells": 4}, "mean_coordination": {"mean": 2.437, "standard_error": 0.003, "cells": 6}, "mean_bond_length_angstrom": {"mean": 2.414, "standard_error": 0.001, "cells": 6}, "formation_energy_ev_per_atom": {"mean": -0.084, "standard_error": 0.001, "cells": 6}, "reuss_lower_bound_on_youngs_modulus_gpa": 11.678, "neighbours": {"As": {"As": {"number": 0.067, "median_distance_angstrom": 2.498}, "Ge": {"number": 0.022, "median_distance_angstrom": 2.488}, "Se": {"number": 2.856, "median_distance_angstrom": 2.432}, "Te": {"number": 0.089, "median_distance_angstrom": 2.654}}, "Ge": {"As": {"number": 0.024, "median_distance_angstrom": 2.488}, "Se": {"number": 3.952, "median_distance_angstrom": 2.38}, "Te": {"number": 0.024, "median_distance_angstrom": 2.595}}, "Se": {"As": {"number": 0.649, "median_distance_angstrom": 2.432}, "Ge": {"number": 0.838, "median_distance_angstrom": 2.38}, "Se": {"number": 0.389, "median_distance_angstrom": 2.354}, "Te": {"number": 0.119, "median_distance_angstrom": 2.57}}, "Te": {"As": {"number": 0.267, "median_distance_angstrom": 2.654}, "Ge": {"number": 0.067, "median_distance_angstrom": 2.595}, "Se": {"number": 1.567, "median_distance_angstrom": 2.57}, "Te": {"number": 0.2, "median_distance_angstrom": 2.747}}}, "spectrum": {"note": "Near and below the gap it includes the defect states that so fast a quench leaves.", "photon_energy_ev": [0.6, 1.1, 1.6, 2.1, 2.6, 3.1, 3.6, 4.1, 4.6], "epsilon_2": [2.937, 0.614, 0.279, 1.349, 3.834, 6.159, 7.509, 7.847, 7.553]}, "notes_on_the_results": {"remarks": ["Cell 4 gave no response to a field. Its gap in r²SCAN is under 0.25 eV, which is too narrow for a finite field.", "Cell 5 gave no elastic constants. They came out unstable, which this method's noise can cause.", "HSE06's highest filled and lowest empty levels at Γ, which may be a defect's, lie 1.85, 0.79, 1.83, 0.24 eV apart in the cells. It puts the six levels on each side of the gap 0.54 eV further apart, on average, than r²SCAN does.", "The cells' own indices are 2.600, 2.656, 2.621, 2.664, and those cells' mean density is 4.305 g/cm³."]}, "run_times": ["melt and quench on a learned NEP in LAMMPS, and an anneal on PET-MAD-S 1.6, 6 runs (97 to 103 atoms): 938 to 1,244 s each on 4 vCPUs (AMD EPYC).", "r²SCAN+rVV10 relaxation in VASP, 6 runs (97 to 103 atoms): 476 to 2,298 s each on 16 vCPUs (AMD EPYC).", "r²SCAN response to a field in VASP, 3 runs (97 to 103 atoms): 2,195 to 3,531 s each on 16 vCPUs (AMD EPYC).", "r²SCAN+rVV10 force constants in VASP, 3 runs (97 to 103 atoms): 457 to 668 s each on 16 vCPUs (AMD EPYC).", "r²SCAN+rVV10 elastic constants in VASP, 5 runs (97 to 103 atoms): 773 to 1,505 s each on 16 vCPUs (AMD EPYC, Intel Xeon).", "HSE06 levels in VASP, 4 runs (97 to 103 atoms): 160 to 1,700 s each on 16 vCPUs (AMD EPYC).", "r²SCAN optical spectrum in VASP, 4 runs (97 to 103 atoms): 467 to 1,348 s each on 16 vCPUs (AMD EPYC, Intel Xeon).", "r²SCAN response to a field in VASP, with no result: 141 s on 16 vCPUs (AMD EPYC).", "r²SCAN+rVV10 elastic constants in VASP, with no result: 1,362 s on 16 vCPUs (AMD EPYC)."]}